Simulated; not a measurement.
{"formula": "RbNa2NpCl6", "space_group": "R3", "property": "effective masses", "method": {"name": "r²SCAN+rVV10 without spin–orbit coupling or phonons, as the bare bands' conductivity masses, averaged over each edge's carriers at 300 K", "program": "The DFT code and BoltzTraP2 26.3.1"}, "notes": ["A carrier's mass is the harmonic mean over directions.", "The distance to the next band is the least at one k-point, among the states within 0.1 eV of the edge.", "A density-of-states mass is that of one band with both spins which would hold as many carriers.", "The moments are held in their order, which a real crystal may have lost at 300 K. Another order, even of nearly the same energy, can halve or double a heavy mass.", "Values are capped at 50 mₑ. A heavier mass is only rough, and the interpolation's noise can make it far too light.", "In reality an actinide's 5f bands are much changed by spin–orbit coupling and by correlation, which are left out, so the figures for any edge that is made of them are only a rough guide.", "The remaining notes are on the crystal's structure and ground state.", "A partly filled 5f shell has several states in r²SCAN, and a calculation can end in one that is up to 0.1 eV per atom above the lowest, with another gap and another ranking of the magnetic orders.", "The ground state's moments on neptunium are the spins alone, without the orbital moments that spin–orbit coupling brings. The real moments on neptunium, and their order, may be quite different, or they may vanish.", "r²SCAN puts the filled 5f levels of neptunium too high and the empty ones too low, so the real gap may be much wider than r²SCAN's, as it was by 1.5 to 2 eV in our tests of three dioxides.", "r²SCAN+rVV10 can choose the wrong magnetic order, or give one to a crystal that really has none."], "caution": "Some of these results are doubtful; see the notes after them.", "values": {"electron_mass_mₑ": "over 50", "electron_masses_by_direction_mₑ": {"in the ab plane": "over 50", "along c": "over 50"}, "electron_density_of_states_mass_mₑ": 23, "effective_density_of_conduction_states_at_300_K_per_cm3": 2.8e+21, "conduction_bottom_at": "Γ", "distance_to_the_next_conduction_band_of_its_spin_eV": 0.11, "distance_to_the_conduction_bottom_of_the_other_spin_eV": 0.78, "hole_mass_mₑ": "over 50", "hole_masses_by_direction_mₑ": {"in the ab plane": "over 50", "along c": "over 50"}, "hole_density_of_states_mass_mₑ": 22, "effective_density_of_valence_states_at_300_K_per_cm3": 2.6e+21, "valence_top_at": "Γ", "distance_to_the_next_valence_band_of_its_spin_eV": 0.11, "distance_to_the_valence_top_of_the_other_spin_eV": 2.7}, "structure": {"cell": {"a": 7.171, "c": 19.383}, "sites": [["Rb", "3a", 0, 0, 0], ["Na", "3a", 0, 0, 0.2105], ["Na", "3a", 0, 0, 0.7242], ["Np", "3a", 0, 0, 0.5265], ["Cl", "9b", -0.0025, 0.322, 0.1269], ["Cl", "9b", 0.1006, 0.7497, 0.2894]], "relaxed_in": "r²SCAN+rVV10", "starting_structure": "a calculated one from the Alexandria database"}, "ground_state": {"method": "r²SCAN+rVV10", "program": "dft", "energy_above_hull_meV_per_atom": 62, "magnetic_order": "ferromagnetic", "kind_of_order_is_decided_in_this_method": false}, "notes_on_the_results": {"notes": ["Electrons, whose edge lies at Γ: 1400 mₑ in the ab plane and 2100 along c, with a harmonic mean of 1500. Their density-of-states mass, that of one band with both spins which would hold as many carriers as all their valleys do, is 22.9 mₑ. At the edge's own wavevector, the next band of its spin lies 0.14 eV higher. Among the states within 0.1 eV of the edge, that vertical distance falls to about 0.11 eV. The other spin's edge lies about 0.78 eV higher.", "Holes, whose edge lies at Γ: 2300 mₑ in the ab plane and 620 along c, with a harmonic mean of 1200. Their density-of-states mass, that of one band with both spins which would hold as many carriers as all their valleys do, is 22.3 mₑ. At the edge's own wavevector, the next band of its spin lies 0.12 eV lower. Among the states within 0.1 eV of the edge, that vertical distance falls to about 0.11 eV. The other spin's edge lies about 2.70 eV lower.", "The gap of these bands, 1.94 eV, is well under HSE06's, 3.85, so their edges may be other states than the real ones, or have other shapes.", "The remaining notes are on the crystal's structure and ground state.", "The magnetic order is undecided, since the lowest states are too close to rank with confidence. The spins lie 7.2 Å or more apart and hardly couple, so they would be paramagnetic at all but the lowest temperatures."], "on_the_method": {"known_error": "We have no test on magnets or on bands as narrow as its electrons' and holes', whose masses depend strongly on the functional, and whose real carriers often hop as small polarons."}}, "run_times": {"this_property": ["r²SCAN+rVV10 single point with band energies, 4 runs (10 atoms, 162 k-points, spin-polarised): from 41 s (bands at 28 k-points) to 3.0 min (bands at 320 k-points) on 16 vCPUs, summing to 6.2 min.", "BoltzTraP2, band interpolation and Boltzmann transport (10 atoms, 7 bands, 40 irreducible k-points): 3 s on 4 vCPUs (AMD EPYC).", "Together these used 99 vCPU-minutes."]}}